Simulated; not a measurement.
{"formula": "Ba2SnTe5", "space_group": "Pnma", "property": "relaxed structure and formation energy", "method": {"name": "r²SCAN+rVV10", "program": "dft", "known_error": "On compounds with a large volume per atom in our tests, it missed measured formation enthalpies by 0.06 eV per atom and volumes by 1.7% on average. Its competing phases and elements may have used one too. Put on one zero, their energies agreed within 0.13 meV per atom in nine of ten, but about one magnetic run in fifty ended in another state."}, "notes": ["A learned potential took the relaxation's first steps, and DFT finished it. No distortion of lower symmetry was looked for, except any that an order of spins or orbitals brings, so the crystal may be unstable against one.", "The values with spin–orbit coupling rest on a further run, with no atom moved. All the others leave it out.", "The hull is built from a list of measured and predicted phases of these elements, in the same method. Most of those were relaxed by a learned potential and then loosely by DFT, which in a few left the potential's cell as it was.", "A label such as Te1 counts that element's sites, in the structure's order.", "The formation energy is relative to bcc Ba, grey Sn and trigonal Te."], "caution": "Some of these results are doubtful; see the notes after them.", "values": {"formation_energy_eV_per_atom": -1.177, "energy_above_hull_meV_per_atom": 5, "cohesive_energy_eV_per_atom": 3.73, "band_gap_eV": 0.0, "states_at_fermi_level_per_eV_per_atom": 0.06, "unenhanced_sommerfeld_coefficient_mJ_per_K2_per_mol_of_atoms": 0.15, "density_g_per_cm3": 5.85, "volume_Å3_per_atom": 36.58, "magnetic_order": "none", "formation_energy_with_spin_orbit_eV_per_atom": -1.172, "band_gap_with_spin_orbit_eV": 0.0, "states_at_fermi_level_with_spin_orbit_per_eV_per_atom": 0.07, "dimensions_of_bonding": 3, "is_polar": false, "nearest_neighbours_Å": {"Sn–Te": 2.75, "Te–Te": 2.82, "Ba–Te": 3.59}, "neighbours": {"Ba": "9 Te at 3.59 to 3.70 Å", "Sn": "4 Te (2 at 2.75, 1 at 2.82 and 1 at 2.84 Å) [SnTe₄, with angles of 101, 103, 113 and 135°]", "Te1": "2 Sn at 2.82 and 2.84 Å (93° apart) and 2 Ba at 3.67 Å", "Te2": "1 Sn at 2.75 Å and 4 Ba (2 at 3.62, 1 at 3.65 and 1 at 3.70 Å)", "Te3": "1 Te at 2.82 Å and 4 Ba at 3.59 to 3.63 Å"}, "lowest_mixture_of_other_formulas": [{"formula": "BaTe2", "space_group": "I4/mcm", "share_of_atoms": 0.6, "formation_energy_eV_per_atom": -1.433, "structure_is_from": "the Materials Project"}, {"formula": "Sn4Te5", "space_group": "P-3m1", "share_of_atoms": 0.225, "formation_energy_eV_per_atom": -0.26, "structure_is_by_analogy": true}, {"formula": "Ba2SnTe4", "space_group": "P2_1/c", "share_of_atoms": 0.175, "formation_energy_eV_per_atom": -1.3, "structure_is_by_analogy": true}], "energy_above_that_mixture_meV_per_atom": -31}, "measured": ["Measured on Ba2SnTe5 (orthorhombic): density 5.953 g/cm³ (single crystal, calculated from lattice parameters, X-ray).", "Measured on Ba2SnTe5 (monoclinic): density 5.845 g/cm³ (calculated from lattice parameters, X-ray).", "Measured on Ba2SnTe5 (P21/c): volume 36.63 Å³/atom (293 K, diffraction)."], "structure": {"cell": {"a": 6.897, "b": 24.376, "c": 6.963}, "sites": [["Ba", "8d", 0.0061, 0.0996, 0.011], ["Sn", "4c", 0.3963, 0.25, 0.0873], ["Te", "4c", 0.4902, 0.25, 0.4821], ["Te", "8d", 0.0086, 0.1459, 0.5174], ["Te", "8d", 0.1442, 0.0031, 0.643]], "relaxed_in": "r²SCAN+rVV10", "before_relaxation": {"source": "a calculated one from the Materials Project", "space_group": "Pnma", "cell": {"a": 6.971, "b": 24.618, "c": 7.073}, "sites": [["Ba", "8d", 0.006, 0.0992, 0.01], ["Sn", "4c", 0.3988, 0.25, 0.0872], ["Te", "4c", 0.4948, 0.25, 0.4755], ["Te", "8d", 0.0074, 0.1465, 0.5167], ["Te", "8d", 0.1423, 0.0028, 0.6414]]}}, "notes_on_the_results": {"notes": ["The states at the Fermi level are averaged over about 0.1 eV. Its bands overlap so little that this average may be what gives it most of them, so they and the Sommerfeld coefficient are only rough.", "Through its 9 Te, Ba shares faces with 5 Ba, edges with 2 Sn, and corners with 9 Ba and 2 Sn. Through its 4 Te, Sn shares edges with 4 Ba, and corners with 4 Ba and 2 Sn (Sn–Te–Sn 93°).", "The crystal lies 5 meV per atom above another structure of this formula, in space group P2_1/c. That structure has a formation energy of −1.182 eV per atom and 36.9 Å³ per atom, and is listed with 96 atoms in its primitive cell. On its own mesh of k-points, that structure's gap is 0.2 eV in r²SCAN+rVV10 (a full calculation, which looks between those k-points, may find it up to 1 eV narrower, or closed). The Materials Project or the COD lists a sample in that space group.", "The relaxed crystal is itself among the listed phases, one from the Materials Project, and the Materials Project or the COD lists a sample in its space group.", "No moments survive from a start with parallel spins.", "It has no gap, as the valence and conduction bands overlap, by at least 0.03 eV.", "With spin–orbit coupling it has no gap, as the valence and conduction bands touch. Without it there is none, as they overlap by at least 0.03 eV.", "Its bands, in r²SCAN+rVV10, touch or overlap only slightly, and that functional can close a real gap."]}, "run_times": {"relaxation_and_ground_state": ["The learned potential PET-MAD, first guess at the structure, which DFT may not use (32 atoms): 13 s on 4 vCPUs (AMD EPYC).", "r²SCAN+rVV10 single point, 3 runs (32 atoms): from 18 s (32 k-points, light settings) to 34 s (32 k-points, spin-polarised, light settings) on 16 vCPUs (AMD EPYC), summing to 86 s.", "r²SCAN+rVV10 relaxation, 2 runs (32 atoms): 70 s (32 k-points, 8 steps) and 88 s (72 k-points, 4 steps) on 16 vCPUs (AMD EPYC).", "r²SCAN+rVV10 single point with band energies, 3 runs (32 atoms, 36 k-points): from 27 s (bands at 7 k-points) to 89 s (bands at 69 k-points) on 16 vCPUs (AMD EPYC), summing to 2.6 min.", "r²SCAN+rVV10 single point with density of states (32 atoms, 18 k-points, 144-point k-mesh for the density of states): 92 s on 16 vCPUs (AMD EPYC).", "r²SCAN+rVV10+SOC single point with density of states (32 atoms, 18 k-points, 144-point k-mesh for the density of states): 38 min on 16 vCPUs (AMD EPYC).", "r²SCAN+rVV10+SOC single point with band energies (32 atoms, 18 k-points, bands at 16 k-points): 2.1 min on 16 vCPUs (AMD EPYC).", "Together these used 13 vCPU-hours."]}}